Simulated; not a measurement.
{"formula": "ScFeNi2C", "space_group": "P4/mmm", "property": "orbital make-up of the electronic states", "method": {"name": "r²SCAN, with Löwdin's projections of the states", "program": "our DFT code", "known_error": "In our tests on 61 crystals, our DFT code and VASP agreed within 0.05 eV on a centre and 1 point on a share nine times in ten, but another choice of orbitals often changes a share by 10 to 60% of itself, and typically moves a centre by 0.1 eV, or by 0.3 for an early metal's d and 0.7 for a metal's p."}, "notes": ["Our DFT code projects the states on free atoms' orbitals, made orthogonal by Löwdin's method, and our own script averages over energy, so counts and shares are approximate.", "A shell's centre is the mean energy of the middle 80% of its filled states, over all its element's atoms, and its marks are the means around their 10% and 90% points. Its count includes its share of the bonds, so a formally empty shell has one too.", "Energies are from the Fermi level, and states are counted down to −12 eV, or −17 for Sc 3d and C 2p. A shell may have gaps between its marks, so its centre is a mean and needn't be a level. Weight in a distant band can pull a mark far out, and the centre too.", "Densities of states are of both spins, and are converged to about 5%, except beside narrow peaks and in dips. Those at the Fermi level are averaged over about 0.1 eV, so beside a steep edge they take in its tail.", "The rest of the states lies in shells that aren't named, such as most elements' outer s, or in no orbital, as between the atoms. Most metals' empty p shells aren't projected on, so their neighbours' counts and shares take in part of that weight.", "The d shell of Sc is wide enough to take in part of the neighbours' states, so its weight in the filled states and at the Fermi level can be too high.", "The remaining notes are on the crystal's structure and ground state.", "r²SCAN puts the magnetic metals Cr, Fe and Co too low in energy beside many of their compounds, so one that has been made can seem unstable, most of all where that element is among its competing phases.", "r²SCAN can give a metal moments that are too large, or that the real one lacks, and can choose the wrong order."], "caution": "The crystal's structure or ground state is in some doubt; see the notes after the results.", "structure": {"cell": {"a": 3.86, "c": 3.847}, "sites": [["Sc", "1a", 0, 0, 0], ["Fe", "1c", 0.5, 0.5, 0], ["Ni", "2e", 0, 0.5, 0.5], ["C", "1d", 0.5, 0.5, 0.5]], "relaxed_in": "r²SCAN", "starting_structure": "a calculated one from the Alexandria database"}, "values": {"filled_shells": {"Sc 3d": {"electrons_per_atom": 1.9, "centre_eV": -2.48, "lower_mark_eV": -5.1, "upper_mark_eV": -0.6}, "Fe 3d": {"electrons_per_atom": 6.7, "centre_eV": -2.29, "lower_mark_eV": -4.7, "upper_mark_eV": -0.7}, "Ni 3d": {"electrons_per_atom": 8.8, "centre_eV": -2.25, "lower_mark_eV": -4.1, "upper_mark_eV": -0.8}, "C 2p": {"electrons_per_atom": 3.6, "centre_eV": -5.35, "lower_mark_eV": -6.9, "upper_mark_eV": -1.8}}, "states_at_the_fermi_level_per_eV_per_atom": 0.51, "mean_states_per_eV_per_atom_in_ranges_from_the_fermi_level": {"−1.5 to 0 eV": 0.97, "−0.3 to 0 eV": 0.6, "0 to 0.3 eV": 0.44, "0 to 1.5 eV": 0.42}, "shares_at_the_fermi_level_percent": {"Ni 3d": 41, "Fe 3d": 20, "C 2p": 13, "Sc 3d": 11, "the rest": 15}, "states_at_the_fermi_level_per_eV_per_atom_of_its_element": {"Sc 3d": 0.29, "Fe 3d": 0.5, "Ni 3d": 0.53, "C 2p": 0.32}}, "ground_state": {"method": "r²SCAN", "program": "our DFT code", "energy_above_hull_meV_per_atom": 138, "magnetic_order": "antiferromagnetic"}, "notes_on_the_results": {"notes": ["Within 1.5 eV of the Fermi level the density of states, per eV and atom and averaged over about 0.1 eV, is highest (2.39) at the lower end of that range. Within 1.5 eV of the Fermi level it is lowest (0.16) at +0.60 eV.", "The remaining notes are on the crystal's structure and ground state.", "Against the structure on which the magnetic orders were first compared, the lowest one's relaxation strains the crystal by up to 1.5%."]}, "run_times": {"this_property": ["Our DFT code, r²SCAN single point with density of states (10 atoms, 405 k-points, 2,601-point k-mesh for the density of states, spin-polarised): 20 s on 16 vCPUs (AMD EPYC)."]}}